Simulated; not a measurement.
{"formula": "ScB2", "space_group": "P6/mmm", "property": "the elastic constants, and the bulk, shear and Young's moduli", "method": {"name": "small strains, starting from the crystal as relaxed in r²SCAN+rVV10", "program": "our DFT code", "run_in": "r²SCAN+rVV10", "as_run": ["Our DFT code strained the relaxed crystal, in r²SCAN+rVV10."], "in_general": "The cell is strained slightly along each independent direction, its atoms are relaxed, and the elastic constants are read from the stresses, in the ground state's own method and magnetic order. The moduli are Hill's means for a dense polycrystal at 0 K. They say how a perfect crystal gives at first, and nothing of when it yields or breaks. Our DFT code, VASP or ABINIT gives the forces and stresses, and our own scripts fit the constants to them. Outside our DFT code they also relax the atoms, and they correct VASP's stress for its cutoff."}, "notes": ["Our DFT code strained the relaxed crystal, in r²SCAN+rVV10."], "values": {"bulk_modulus_in_GPa": 198, "shear_modulus_in_GPa": 206, "Young's_modulus_in_GPa": 460}, "structure": {"cell": {"a": 3.139, "c": 3.519}, "sites": [["Sc", "1a", 0, 0, 0], ["B", "2d", "1/3", "2/3", 0.5]], "relaxed_in": "r²SCAN+rVV10", "starting_structure": "a measured one from the Crystallography Open Database"}, "notes_on_the_results": {"notes": ["Elastic constants in GPa (atoms relaxed under strains of about 2%, x along a and y in the plane of a and b): C₁₁ = 518, C₁₂ = 46.8, C₁₃ = 66.0, C₃₃ = 400, C₄₄ = 192.", "A polycrystal, by Hill's mean: bulk modulus 198 GPa, shear modulus 206 GPa, Young's modulus 460 GPa, Poisson's ratio 0.11."]}, "run_times": {"this_calculation": ["Our DFT code, r²SCAN+rVV10 relaxation in a fixed cell for the elastic constants, 4 runs (3 atoms, 11,109 k-points): from 3 s (1 step) to 33 s (3 steps) on 16 vCPUs, summing to 54 s."]}}